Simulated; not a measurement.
{"formula": "SrCrTeO6", "space_group": "P312", "property": "magnetic ground state among collinear orders", "method": {"name": "r²SCAN", "program": "dft", "known_error": "On insulators without a U in our tests, it told rightly whether a magnet has a net moment or is an antiferromagnet in 124 of 135, missed measured ordered moments by 0.4 μB on average, and gave an order to 9 of 22 that really have none. Its competing phases and elements may have used one too. Put on one zero, their energies agreed within 0.13 meV per atom in nine of ten, but about one magnetic run in fifty ended in another state."}, "notes": ["The moments are spins alone, and a site's is that within a sphere whose radius is about 0.4 of its atom's shortest bond.", "The values with spin–orbit coupling rest on a further run, with no atom moved and the spins started along c. All the others leave it out."], "caution": "Some of these results are doubtful; see the notes after them.", "values": {"magnetic_order": "antiferromagnetic", "kind_of_order_is_decided_in_this_method": true, "net_moment_μB_per_formula_unit": 0.0, "site_moments_μB": {"Cr": [1.63, -1.63], "O": [0.06, -0.06, 0.0]}, "with_spin_orbit": {"sizes_of_spin_moments_μB": {"Cr": 1.63}}, "without_it_on_the_same_k_points": {"sizes_of_spin_moments_μB": {"Cr": 1.63}}, "list_of_orders_from_another_structure_or_filling": [{"order": "spins opposed in 2/3 of the Cr–Cr pairs at 5.12 Å and all at 5.40 Å", "energy_meV_per_magnetic_atom": -81}, {"order": "spins opposed in 2/3 of the Cr–Cr pairs at 5.12 Å and none at 5.40 Å", "energy_meV_per_magnetic_atom": -80}, {"order": "the ground state's order (spins opposed in 2/3 of the Cr–Cr pairs at 5.12 Å and half at 5.40 Å)", "energy_meV_per_magnetic_atom": -80}, {"order": "parallel spins", "energy_meV_per_magnetic_atom": 0}]}, "structure": {"cell": {"a": 5.118, "c": 5.395}, "sites": [["Sr", "1a", 0, 0, 0], ["Cr", "1d", "1/3", "2/3", 0.5], ["Te", "1f", "2/3", "1/3", 0.5], ["O", "6l", 0.002, 0.3846, 0.7002]], "relaxed_in": "r²SCAN", "starting_structure": "a calculated one, made by putting other elements into a structure from the Materials Project or the Crystallography Open Database and relaxing it with the learned potential PET-OMat"}, "ground_state": {"method": "r²SCAN", "program": "dft", "energy_above_hull_meV_per_atom": 13}, "notes_on_the_results": {"notes": ["By their coarse meshes of k-points, the list's energies can be several meV off.", "Spins are opposed in 2/3 of the Cr–Cr pairs at 5.12 Å and in half at 5.39 Å.", "This is the lowest state found from 14 collinear starts. The list's distances and energies, per Cr, are from rougher runs with fewer k-points, on the structure to which parallel spins first relaxed. With the two compared states relaxed and with the full k-points, this state lies 3.5 meV per Cr below parallel spins. The order that is lowest in the list ends 25 meV per Cr above this one. The list leaves out further states, from +3.2 up. In the list, the state at 0 is a metal.", "The starting structure's symmetry leaves electrons in a partly filled degenerate level, which this order's lower symmetry splits. Parallel spins weren't found with the same distortion, so the small difference between the two may hold more than a coupling of the spins.", "In its magnetic order, a distortion strains the crystal by up to 1.2% and shifts atoms by up to 0.08 Å, which is averaged out in the structure that is given. Before that averaging, Cr has 6 O at 1.84 to 1.98 Å.", "The list is from before parallel spins gained 177 meV per Cr, so its differences hold much of that gain, and aren't couplings of the spins.", "Without a U, the gap in r²SCAN of a compound with moments on an open d shell can be several times too narrow."]}}